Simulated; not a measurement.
{"formula": "Sr2Au4GaGe3", "space_group": "P-4m2", "property": "optical response and colour of a metal", "method": {"name": "r²SCAN", "program": "dft", "known_error": "In our tests on 21 metals, its reflectance near 633 nm missed the measured one by 4 percentage points in the median, but by 19 to 28 in copper, TiN and AuAl₂, and in an earlier test by 38 in VN."}, "notes": ["The spectrum is that of independent particles, without local fields or spin–orbit coupling. The free electrons' damping isn't calculated, but taken as 0.1 eV. The transitions between bands are smeared by 0.1 eV, and their lifetimes, which would smooth peaks and dips, are left out.", "A reflectance is a flat surface's at normal incidence, and the colour is that of its mirror reflection in daylight. They and ε are means over polarisations. The film is free-standing and has that mean ε, and the sunlight is AM1.5G. The sphere is far smaller than the wavelength, and a value for a range is a mean over photon energy.", "r²SCAN puts the filled d bands of Au too high, so any transitions from them begin too low, in a true metal by some tenths of an eV.", "The lowest plasmon is taken as the first energy at which ε₁ rises through zero with an ε₂ under 2, or under 5 if that zero is sharp. The strongest peak of energy loss can lie far higher. Over 8 eV ε₁ often grazes zero, so the plasmon can be many eV wide, and another zero could have counted. Its energy hasn't been tested against measurement."], "structure": {"cell": {"a": 4.483, "c": 10.644}, "sites": [["Sr", "2g", 0, 0.5, 0.2456], ["Au", "1a", 0, 0, 0], ["Au", "1b", 0.5, 0.5, 0], ["Au", "2g", 0, 0.5, 0.6284], ["Ga", "1c", 0.5, 0.5, 0.5], ["Ge", "1d", 0, 0, 0.5], ["Ge", "2g", 0, 0.5, 0.8684]], "relaxed_in": "r²SCAN", "starting_structure": "a calculated one from the Alexandria database"}, "values": {"unscreened_plasma_energy_of_free_electrons_eV": 5.25, "least_unscreened_plasma_energy_over_polarisations_eV": 4.65, "polarisation_of_plasmon_and_onset": "across c", "lowest_plasmon_eV": 12.81, "interband_onset_eV": null, "reflectance_percent": {"450 nm": 48, "550 nm": 53, "633 nm": 56, "650 nm": 57}, "permittivity_at_633_nm": {"ε1": -4.4, "ε2": 13}, "interband_ε2": {"0.5 eV": 55, "0.75 eV": 37, "1 eV": 23, "1.25 eV": 18, "1.5 eV": 19, "2 eV": 13, "3 eV": 9.2, "5 eV": 6.6}, "plasmonic_quality_−ε1/ε2_at_633_nm": 0.34, "colour_CIELAB": {"L*": 78, "a*": 0, "b*": 4, "C*": 4}, "sunlight_absorbed_by_an_opaque_piece_percent": 37, "daylight_through_a_10_nm_film_percent": 32, "width_of_hyperbolic_range_eV": 0.0, "absorption_of_a_small_sphere_in_water_um2_per_um3": {"400 to 700 nm": 23, "700 to 1350 nm": 6.1}, "mean_interband_ε2_from_800_to_2500_nm": 28}, "ground_state": {"method": "r²SCAN", "program": "dft", "energy_above_hull_meV_per_atom": 1, "magnetic_order": "none"}, "notes_on_the_results": {"notes": ["The free electrons' plasma energy is 5.25 eV (5.5 across c and 4.7 along c). The plasmon is given for light polarised across c, where the crystal conducts best. That polarisation's ε₁ first rises through zero at 4.62 eV, but with an ε₂ of 5.3 that is too damped to count as a plasmon. The lowest zero that is sharp, or has little loss, is the plasmon at 12.81 eV.", "For light polarised across c, the ε₂ of the transitions between bands is already over 1 at 0.3 eV, the lowest energy that is looked at, so no onset is given. A clear window, in which it stays under 1 just above the plasmon, is looked for only where the plasmon lies under 5 eV.", "At 633 nm, depending on the polarisation, it reflects 53% across c and 60% along c, a contrast of 7 points.", "The absorption of a small sphere of it in water has no strong, clear peak between 0.5 and 5 eV, but rises to 65 μm² per μm³ by 5 eV. The sphere's plasmon needs ε₁ near −3.5 and a small ε₂.", "From 3.65 eV to 4.62 eV, ε₁ is negative for one polarisation and positive for another, and that is the widest of several such stretches. But to count as hyperbolic it has to be larger in size than ε₂ in both, and no such range is 0.05 eV wide. Within that stretch it comes nearest at 4.49 eV, where ε is −0.60 + 5.1i across c and 0.81 + 7.1i along c."]}, "run_times": {"this_property": ["r²SCAN single point with independent-particle optics (10 atoms, 294 k-points, 147-point k-mesh for the optics, 149 bands, k·p interpolation between the k-points): 99 s on 4 vCPUs (AMD EPYC)."]}}